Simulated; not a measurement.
{"formula": "SnS2", "space_group": "P-3m1", "property": "the elastic constants, and the bulk, shear and Young's moduli", "method": {"name": "small strains, starting from the crystal as relaxed in r²SCAN+D4", "program": "our DFT code", "run_in": "r²SCAN+D4", "as_run": ["Our DFT code strained the relaxed crystal, in r²SCAN+D4."], "by_quantity": ["bulk modulus: r²SCAN+D4, Hill's mean"], "in_general": "The cell is strained slightly along each independent direction, its atoms are relaxed, and the elastic constants are read from the stresses, in the ground state's own method and magnetic order. The moduli are Hill's means for a dense polycrystal at 0 K. They say how a perfect crystal gives at first, and nothing of when it yields or breaks. Our DFT code, VASP or ABINIT gives the forces and stresses, and our own scripts fit the constants to them. Outside our DFT code they also relax the atoms, and they correct VASP's stress for its cutoff."}, "notes": ["Our DFT code strained the relaxed crystal, in r²SCAN+D4."], "caution": "Some of these results are doubtful; see the notes after them.", "structure": {"cell": {"a": 3.663, "c": 6.008}, "sites": [["Sn", "1a", 0, 0, 0], ["S", "2d", "1/3", "2/3", 0.2434]], "relaxed_in": "r²SCAN+D4", "starting_structure": "a measured one from the Crystallography Open Database"}, "values": {"bulk_modulus_in_GPa": 34, "shear_modulus_in_GPa": 22, "Young's_modulus_in_GPa": 53}, "notes_on_the_results": {"notes": ["Elastic constants in GPa (atoms relaxed under strains of about 1%, x along a and y in the plane of a and b): C₁₁ = 134, C₁₂ = 35.0, C₁₃ = 9.8, C₃₃ = 25.5, C₄₄ = 8.2, C₁₄ = −0.8.", "A polycrystal, by Hill's mean: bulk modulus 33.7 GPa, shear modulus 21.6 GPa, Young's modulus 53.5 GPa, Poisson's ratio 0.24. The crystal is so anisotropic that the mean is only a rough guide, since Reuss's and Voigt's bounds put the bulk modulus between 22.7 and 44.7 GPa and the shear modulus between 14.2 and 29.1 GPa.", "A scan of these strained cells with the program dftd4 found no sharp step in D4."]}, "run_times": {"this_calculation": ["Our DFT code, r²SCAN+D4 relaxation in a fixed cell for the elastic constants, 5 runs (3 atoms, 288 k-points): from 3 s (1 step) to 13 s (4 steps) on 4 vCPUs (AMD EPYC), summing to 49 s.", "dftd4, D4 dispersion coefficients under strain (3 atoms): 1 s on 4 vCPUs (AMD EPYC).", "Together these used 3.3 vCPU-minutes."]}}